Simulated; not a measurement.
{"title": "Diffusion of Be through TiAl₃, by Al vacancies", "series": ["Be in intermetallic compounds, on a host atom's site", "Guests in TiAl₃, on the Al site"], "method": "Plane-wave PAW DFT in our DFT code, in a neutral periodic cell of the ideal crystal, of fixed size, at 0 K, with no zero-point energy or spin–orbit coupling. The learned potential PET-MAD-S 1.6 proposed starting structures, and gives none of the values. r²SCAN relaxed them with quicker settings: a 2×2×2 k-mesh, a smearing of 0.2 eV, coarser grids, larger cores for a host's late metals, and plane waves that fade out around 390 eV. r²SCAN's energies are single points at those structures, on a 6×6×5 mesh (interpolated from a coarser one) with that cutoff at 390 eV and a search for lower electronic and magnetic states, and are extrapolated from a smearing of 0.1 eV to none. PBEsol, RPBE and optB86b-vdW gave single points on the coarse mesh, with spin only where r²SCAN has moments and with those structures stretched to each one's own lattice, and take r²SCAN's correction for the mesh.", "search": "The potential found 21 forms and tried 69 paths between them. r²SCAN then made 17 relaxations, screened the saddles that could matter by single points, and made 10 climbing-image elastic bands, from bent starts. No saddle's vibrations were calculated. The search allows one vacancy, within 5.2 Å of the guest, and at most one host atom on a wrong site, so it leaves out clusters of vacancies. This is diffusion through the perfect lattice, while in a real film grain boundaries are often much faster.", "definitions": "The migration barrier is the highest saddle of the lowest path found on which the guest can travel without end, over the defect's lowest form. The pair has to travel as a whole, so the vacancy must also get round the guest, or leave it and come back. A binding energy is positive where the two attract. The activation energies are the highest saddle over the lone guest on its site, with and without the cost of making the vacancy, and hold at low temperature while few guests are paired. But where a vacancy costs less than the binding energy, most guests on these sites are paired in equilibrium, so the one with equilibrium vacancies counts from the pair, and equals the migration barrier. Clusters aren't allowed for. A guest that prefers another sort of site has to pay that difference too. A removed host atom goes to a reservoir at either of two limits. Each is where the host meets that pure element (hexagonal close-packed Ti; face-centred cubic Al) or, if that comes first, where the other element's vacancies cost nothing. Each method has its own limits, which are named as in r²SCAN. These are outer bounds, which ignore antisites, the host's other compounds and any that the guest would form. A relaxation volume is by how much the defect would swell the crystal at a fixed shape (which the bulk modulus also assumes), and directions are on the conventional cell's three axes.", "known_errors": "Against measurements, the main method's activation energies with equilibrium vacancies, taken at a pure element's chemical potential or midway between the two and not at these records' narrower limits, were 51% off on average (2.25 eV, and at worst 101% too high, for Mo in MoSi₂) for 10 cases in TiC, ZrC, NbC, NiAl, MoSi₂, TiSi₂, CoSi₂ and TiN, and 9 were too high. That misses our mark for the values. The other functionals erred alike. The cell's size and the search's limits explain a part. The rest, which wasn't tested, is probably that real samples are off stoichiometry, and diffuse by clusters of defects or along boundaries. So diffusion in a real film may be many decades faster. The barrier wasn't checked apart from the other terms. In tests, a final mesh 1.6 times as dense moved 9 barriers by 0.01 eV on average (0.4% of their size, and 0.03 eV at most), and 21 vacancies' formation energies by 0.03 eV on average (1.4% of their size, and 0.13 eV at most). Cells of twice the size moved 14 barriers by 0.09 eV on average (3.0% of their size, and 0.39 eV at most), and 12 vacancies' formation energies by 0.07 eV on average (2.3% of their size, and 0.29 eV at most). VASP in our DFT code's place moved 7 barriers by 0.01 eV on average (0.3% of their size, and 0.02 eV at most), and 4 vacancies' formation energies by 0.01 eV on average (0.3% of their size, and 0.02 eV at most). The search can miss a lower path or form. Of 53 routes that a test searched again, twice as hard and with other potentials, 4 ended with a saddle or a resting form over 0.1 eV lower, and 2 with one that much higher, by up to 23% of the barrier. Binding energies are less sure in proportion. The denser mesh moved 7 of them by 0.03 eV on average (9% of their size, and 0.06 eV at most), and the larger cells moved 10 by 0.04 eV (10%, and 0.14 eV at most).", "doubts": ["Some of these results are doubtful; see the notes after them."], "host": {"name": "TiAl₃", "structure": "TiAl₃ type", "space_group": "I4/mmm (139)", "r²SCAN lattice constants, Å": [3.825, 3.825, 8.56], "r²SCAN bulk modulus, GPa": 115, "supercell": "108 sites, at least 11.48 Å from their images", "formation energy, eV per atom": {"r²SCAN": -0.44, "PBEsol": -0.4, "RPBE": -0.39, "optB86b-vdW": -0.4}, "r²SCAN mean Bader charges, e": {"Ti": 0.9, "Al": -0.3}, "r²SCAN chemical potentials, in eV from the pure elements'": {"Ti-rich": {"Ti": 0.0, "Al": -0.58}, "Al-rich": {"Ti": -1.74, "Al": 0.0}}}, "values": {"migration barrier, eV": {"r²SCAN": 1.25, "PBEsol": 1.17, "RPBE": 1.09, "optB86b-vdW": 1.12}, "vacancy's formation energy, eV": {"against pure Al": {"r²SCAN": 2.55, "PBEsol": 2.56, "RPBE": 2.28, "optB86b-vdW": 2.44}, "Ti-rich": {"r²SCAN": 1.97, "PBEsol": 2.02, "RPBE": 1.76, "optB86b-vdW": 1.9}, "Al-rich": {"r²SCAN": 2.55, "PBEsol": 2.56, "RPBE": 2.28, "optB86b-vdW": 2.44}}, "activation energy with equilibrium vacancies, eV": {"Ti-rich": {"r²SCAN": 3.11, "PBEsol": 3.05, "RPBE": 2.78, "optB86b-vdW": 2.87}, "Al-rich": {"r²SCAN": 3.69, "PBEsol": 3.59, "RPBE": 3.29, "optB86b-vdW": 3.4}}, "binding energy of the lowest pair, eV": {"r²SCAN": 0.11, "PBEsol": 0.14, "RPBE": 0.07, "optB86b-vdW": 0.16}, "activation energy at a fixed concentration of vacancies, eV": {"r²SCAN": 1.14, "PBEsol": 1.03, "RPBE": 1.01, "optB86b-vdW": 0.97}, "the path's highest hop that moves the guest": {"in which": "the guest moves 3.12 Å", "its top over the lowest pair, eV": {"r²SCAN": 1.25, "PBEsol": 1.23, "RPBE": 1.09, "optB86b-vdW": 1.16}}, "directions": "That barrier is for travel within the (0 0 1) plane or any equivalent. A vacancy that goes further than 5.2 Å from the guest wasn't tried, and might open more directions at that barrier.", "migration barrier in all three dimensions (an upper bound), eV": {"r²SCAN": 1.51, "PBEsol": 1.41, "RPBE": 1.28, "optB86b-vdW": 1.34}, "agreement": "r²SCAN, PBEsol, RPBE and optB86b-vdW put the migration barrier from 1.09 to 1.25 eV, a spread of 13% of r²SCAN's value."}, "rates": {"about": "Each is log₁₀ of a rate in s⁻¹, as ν exp(−E/kT) with that functional's energy. ν is 7.7 THz, the frequency in a sine-shaped well of the limiting hop's r²SCAN height, length and mass. That leaves out the entropy and the number of equivalent hops, which can add two or more decades, and an error of 0.1 eV is 0.75 decades at 400 °C.", "one pair's passages over the highest saddle": {"100 °C": {"r²SCAN": -4.0, "PBEsol": -2.9, "RPBE": -1.8, "optB86b-vdW": -2.3}, "400 °C": {"r²SCAN": 3.5, "PBEsol": 4.1, "RPBE": 4.7, "optB86b-vdW": 4.5}, "800 °C": {"r²SCAN": 7.0, "PBEsol": 7.4, "RPBE": 7.8, "optB86b-vdW": 7.6}}}, "the lowest form, in r²SCAN": {"form": "The guest is on a site of Al, 0.14 Å from its centre. Empty or shared site: Ti (3.0 Å from the guest). An atom of Ti (4.7 Å from the guest) stands on a site of Al.", "guest's nearest atoms' distances, Å": {"Al": [2.55, 2.55, 2.67, 2.72, 2.72, 2.77, 2.77, 2.8], "Ti": [2.78, 2.79, 2.9]}, "guest's Bader charge, e": 0.03, "guest's Bader volume, Å³": 10.9, "guest's moment, μB": 0.0, "relaxation volume, Å³": -7.9, "atoms around the guest (x y z from it, Å)": "Al 1.75 -1.84 0.11; Al 1.74 1.86 0.12; Al 1.80 0.01 -1.98; Al -1.94 1.90 0.06; Al -1.95 -1.89 0.06; Al -0.26 1.70 2.17; Al -0.21 -1.72 2.16; Ti -0.09 -1.90 -2.03; Ti -0.10 1.92 -2.02; Al -1.97 0.01 -1.98; Ti 1.83 0.01 2.24"}, "the highest saddle, in r²SCAN": {"on a hop in which": "the guest moves 3.12 Å", "guest's nearest atoms' distances, Å": {"Al": [2.31, 2.31, 2.72], "Ti": [2.59, 2.59]}, "guest's moment, μB": 0.0, "relaxation volume, Å³": -3.6, "atoms around the guest (x y z from it, Å)": "Al 2.01 0.76 -0.83; Al -2.02 0.76 -0.83; Ti -1.92 -1.12 1.32; Ti 1.92 -1.12 1.32; Al 0.00 2.61 -0.78; Ti 0.00 0.78 -2.90; Al 0.00 -3.00 1.28; Ti 1.91 2.65 1.34"}, "path": {"about": "Energies here are r²SCAN's with the quicker settings, over form A, which is the lowest with the final ones. These hops can be repeated without end, and each round advances the guest by 2.71 Å along [1 -1 0] on average.", "forms": {"A": {"energy, eV": 0.0, "form": "The guest is on a site of Al, 0.14 Å from its centre. Empty or shared site: Ti (3.0 Å from the guest). An atom of Ti (4.7 Å from the guest) stands on a site of Al."}, "B": {"energy, eV": 0.17, "form": "The guest is on a site of Al, 0.09 Å from its centre. Empty site: Al (3.0 Å from the guest)."}, "C": {"energy, eV": 0.47, "form": "The guest is on a site of Al, 0.14 Å from its centre. Empty site: Al (2.8 Å from the guest)."}, "D": {"energy, eV": 0.51, "form": "The guest is on a site of Al, 0.18 Å from its centre. Empty site: Al (3.0 Å from the guest)."}}, "hops": [{"from": "B", "to": "C", "in which": "an atom of Al moves 2.64 Å", "top, eV": 1.07}, {"from": "C", "to": "B", "in which": "an atom of Al moves 2.64 Å", "top, eV": 1.07}, {"from": "B", "to": "D", "in which": "the guest moves 3.12 Å", "top, eV": 1.26}, {"from": "D", "to": "D", "in which": "an atom of Al moves 2.57 Å", "top, eV": 0.95}, {"from": "D", "to": "B", "in which": "the guest moves 3.12 Å", "top, eV": 1.26}]}, "notes_on_the_results": {"doubts": ["The host's atoms are arranged otherwise in the lowest pair than round the lone vacancy. The other methods take r²SCAN's choice for each, which may itself make their binding energies differ."]}, "run_times": ["r²SCAN relaxation of the perfect supercell, in our DFT code (108 atoms): 36 s on 16 vCPUs (AMD EPYC).", "r²SCAN single points at the full cutoff, on the fine mesh with a search for lower electronic states, and on the coarse mesh, in our DFT code, 2 runs (107 to 108 atoms): 503 to 811 s each on 16 vCPUs (AMD EPYC).", "single points in PBEsol, RPBE, optB86b-vdW, in our DFT code, 2 runs (107 to 108 atoms): 55 to 72 s each on 8 vCPUs (AMD EPYC).", "relaxations of a reference crystal or molecule in each functional, in our DFT code, 8 runs (1 to 4 atoms): 5 to 43 s each on 8 vCPUs (AMD EPYC, Intel Xeon).", "a search for forms and paths with the learned potential PET-MAD-S 1.6, which only proposes structures (107 atoms): 925 s on 8 vCPUs (AMD EPYC).", "a stretch of the search for the lowest path, which is many r²SCAN relaxations and elastic bands, in our DFT code (107 atoms): 148 s on one H100.", "r²SCAN single points at the full cutoff, on the fine mesh with a search for lower electronic states, and on the coarse mesh, in our DFT code, 7 runs (107 to 108 atoms): 29 to 44 s each on one H100.", "single points in PBEsol, RPBE, optB86b-vdW, in our DFT code, 2 runs (107 to 108 atoms): 14 to 36 s each on one H100.", "a search for single sites' forms with the learned potential PET-MAD-S 1.6, which only proposes structures, 2 runs (107 to 108 atoms): 174 to 367 s each on 4 vCPUs (AMD EPYC, Intel Xeon).", "r²SCAN relaxations of one site, in our DFT code, 2 runs (107 to 108 atoms): 61 to 139 s each on 8 vCPUs (AMD EPYC)."]}